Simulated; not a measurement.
{"formula": "Au4GaSn5", "space_group": "Immm", "property": "electric field gradients and quadrupole couplings", "method": {"name": "r²SCAN", "program": "dft", "known_error": "These runs use's own PAW data, which differ from the ground state's."}, "notes": ["The gradients are for atoms at rest. Vzz is the tensor's principal value of largest size. A coupling is the size of eQVzz/h, for the isotope's tabulated quadrupole moment Q (Stone, IAEA, INDC(NDS)-0833, 2021). A site's number counts its element's sites in the structure's order.", "Spin–orbit coupling is left out, which can move the gradients at and beside Au and Sn. In our tests it moved some heavy elements' by next to nothing, and Bi's in Bi₂Se₃ by over half."], "caution": "Some of these results are doubtful; see the notes after them.", "structure": {"cell": {"a": 4.289, "b": 7.246, "c": 15.924}, "sites": [["Au", "4g", 0, 0.2146, 0], ["Au", "4i", 0, 0, 0.2943], ["Ga", "2b", 0, 0.5, 0.5], ["Sn", "2c", 0.5, 0.5, 0], ["Sn", "8l", 0, 0.2715, 0.1693]], "relaxed_in": "r²SCAN", "starting_structure": "a calculated one from the Alexandria database"}, "values": {"sites": {"Au1": {"Vzz_1e21_V_per_m2": -10.6, "asymmetry": 0.11, "Vzz_axis": "along c (towards a neighbouring Sn)", "isotope": "197Au", "quadrupole_coupling_size_MHz": 140, "highest_NQR_line_MHz": 70.3}, "Au2": {"Vzz_1e21_V_per_m2": 11.9, "asymmetry": 0.82, "Vzz_axis": "along c", "isotope": "197Au", "quadrupole_coupling_size_MHz": 157, "highest_NQR_line_MHz": 86.9}, "Ga": {"Vzz_1e21_V_per_m2": 16.3, "asymmetry": 0.57, "isotope": "69Ga", "quadrupole_coupling_size_MHz": 67.4, "highest_NQR_line_MHz": 35.5}, "Sn1": {"Vzz_1e21_V_per_m2": 15.8, "asymmetry": 0.2}, "Sn2": {"Vzz_1e21_V_per_m2": -2.9, "asymmetry": 0.01}}}, "ground_state": {"method": "r²SCAN", "program": "dft", "energy_above_hull_meV_per_atom": 73, "magnetic_order": "none"}, "notes_on_the_results": {"notes": ["By Löwdin's projections in the DFT code, Au1's d orbitals hold 9.59 electrons, and dxy + dx²−y² − (dxz + dyz)/2 − dz² is +0.02, with z along the axis of Vzz; Au2's d orbitals hold 9.58 electrons, and dxy + dx²−y² − (dxz + dyz)/2 − dz² is −0.04, with z along the axis of Vzz. These counts move charge from anions to cations, so they compare only between sites with like neighbours, and to about 0.03 electron. A positive imbalance makes Vzz more positive, but uneven p orbitals, which aren't counted, often outweigh it.", "The gradient at Au1 and Au2 is less sure than the known error says. Those of linear gold(I) were 11 to 38% too small, and those of square-planar gold(III) up to 1.9 mm/s off, most of all where the measured one is near zero.", "At Ga, Sn1 and Sn2, a coarser mesh of k-points may change the gradient by up to a quarter, or by 0.04 × 10²¹ V/m² where it is small.", "Where the asymmetry is near 1, Vzz's sign and axis say little."]}, "run_times": {"this_property": ["r²SCAN single point with electric field gradients (10 atoms, 1,620 k-points): 23 s on 16 vCPUs (Intel Xeon).", "r²SCAN single point with electric field gradients on a coarser k-mesh as a check (10 atoms, 800 k-points): 1.8 min on 4 vCPUs (Intel Xeon).", "r²SCAN single point (10 atoms, 432 k-points): 37 s on 4 vCPUs (AMD EPYC).", "Together these used 16 vCPU-minutes."]}}